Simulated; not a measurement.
{"formula": "Cs2SiOS2", "space_group": "P-1", "property": "spin–orbit splittings at the band edges", "method": {"name": "r²SCAN with spin–orbit coupling", "program": "dft", "known_error": "In our tests on 11 semiconductors with no atom heavier than tellurium, r²SCAN's split-off energies were typically 5% under the measured ones (in Carrier and Wei, arXiv:cond-mat/0403409), while its gaps are usually too narrow, and its spin splittings have had only one test against measurement (Sakano et al., arXiv:1205.3005)."}, "notes": ["The bands, and so the gap, were made self-consistent with spin–orbit coupling, with no atom moved.", "The crystal has an inversion, which with time reversal keeps every level twofold, so no band's spins are split.", "Coordinates of k are in the reciprocal axes of the conventional cell.", "The remaining notes are on the crystal's structure and ground state.", "The gap in r²SCAN+rVV10 is typically 20 to 30% too narrow, by our tests."], "caution": "The crystal's structure or ground state is in some doubt; see the notes after the results.", "values": {"r²SCAN_gap_without_the_coupling_eV": 3.92, "r²SCAN_gap_with_the_coupling_eV": 3.91, "valence_top_at": "near k = (−0.06, 0.46, 0.29)", "conduction_bottom_at": "Γ", "valence_spin_splitting_meV": 0, "valence_spin_splitting_coefficient_α_eV_Å": 0, "conduction_spin_splitting_meV": 0, "conduction_spin_splitting_coefficient_α_eV_Å": 0}, "structure": {"cell": {"a": 7.195, "b": 7.504, "c": 9.127, "alpha": 78.89, "beta": 50.29, "gamma": 71.17}, "sites": [["Cs", "2i", 0.1393, 0.1158, 0.1969], ["Cs", "2i", 0.2093, 0.2845, 0.6777], ["Si", "2i", 0.4817, 0.4614, 0.1449], ["O", "2i", 0.3099, 0.4621, 1.0761], ["S", "2i", 0.2979, 0.6627, 0.3547], ["S", "2i", 0.3654, 0.8112, 0.8142]], "relaxed_in": "r²SCAN+rVV10", "starting_structure": "a calculated one from the Open Quantum Materials Database"}, "ground_state": {"method": "r²SCAN+rVV10", "program": "dft", "energy_above_hull_meV_per_atom": 33, "magnetic_order": "none"}, "notes_on_the_results": {"notes": ["Without the coupling, neither edge is a threefold level that lies clear of the other bands, so no split-off energy is given.", "The remaining notes are on the crystal's structure and ground state.", "The crystal's relaxation moved far from the starting structure."]}, "run_times": {"this_property": ["r²SCAN single point (12 atoms, 36 k-points): 15 s on 4 vCPUs (Intel Xeon).", "r²SCAN single point (12 atoms, 120 k-points): 18 s on 16 vCPUs (Intel Xeon).", "r²SCAN single point with band energies, 3 runs (12 atoms, 36 k-points): from 8 s to 12 s (both of those: bands at 30 k-points) on 16 vCPUs (Intel Xeon), summing to 32 s.", "r²SCAN+SOC single point with band energies (12 atoms, 36 k-points, with a search for the band edges over many further k-points): 32 s on 16 vCPUs (Intel Xeon).", "Together these used 23 vCPU-minutes."]}}